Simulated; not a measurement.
{"film": "amorphous In–Ga–Zn oxide (In:Ga:Zn = 1:1:2)", "defect": "one H in an oxygen vacancy", "method": "Plane-wave PAW DFT in VASP 6.6.1, with the potentials In_d, Ga_d_GW, Zn, O and H, at 450 eV, in a periodic amorphous cell of about 72 metal atoms, made self-consistent at the one k-point (¼, ¼, ¼). Each run begins with a rough one in PBEsol, which in a charged cell gives a BRMIX warning, as it starts from neutral atoms. Every run is a single point at a structure that r²SCAN relaxed in our DFT code, in a cell that a learned potential had quenched. A defect's structure is a minimum from a search about one site. It needn't be the lowest there, nor its charge the stable one. The cell has one defect for about 100 O, and a uniform background cancels any charge. Its O are matched to the perfect film's by the least movement, which also names any vacant site, and a distance from the defect is from the nearest of that site and its H. r²SCAN and LAK are meta-GGAs, and HSE06 is a screened hybrid. A shift is a core electron's binding energy, as XPS sees it, less its element's mean in the perfect cell. An initial-state shift has no hole, and is that of the depth of r²SCAN's 1s level, for the metals too. A shift with the hole comes from the cost in total energy of taking an electron from one atom's O 1s, In 3d, Ga 2p or Zn 2p shell and out of the cell, while the valence electrons relax, without spin, and the atoms and the other core electrons are held. That cost less the 1s level's depth is set against its mean over eight O, or two atoms of that metal, drawn at random from the perfect cell, and the difference is added to the initial-state shift. A defect's cell is aligned with the perfect one on the levels of the half of the atoms that lie furthest from the defect. The atoms described are any hydroxyl's O, the nearest metal to any H on metal and, where electrons are trapped, the nearby metal or pair of metals whose spheres gain most s electrons in r²SCAN. Beside an H, those must also match the metals that hold the electrons in our DFT code. If that leaves no O or no metal, the most changed one is added, which is that within 4 Å whose 1s level the defect moves most, up or down. In, Ga and Zn count as bonded to O within 2.65, 2.35 and 2.5 Å, and to H within 2.45, 2.2 and 2.25, and H to O within 1.3.", "film's_making": "The film is modelled by 8 cubic, periodic and stoichiometric cells of 162 atoms, with no surface and no hydrogen of their own. A learned potential cooled each from a melt, at 30 K/ps from 1,900 to 700 K, at no pressure. Most compositions were cooled more slowly, but those like this one then tend to crystallise. r²SCAN relaxed the cells to zero pressure, though a cube keeps a shear stress of about 1 GPa, and aged them: it put a vacancy (neutral, and +2) or a proton at each O, or a hydride beside each metal atom, relaxed, undid that and relaxed again, and kept any form that was over 0.04 eV lower with no O–O or metal–metal bond. A wider search can still find lower ones. A sputtered or ALD film isn't made so, and its structure may differ.", "known_errors": "An initial-state shift can have the wrong sign beside a defect: in our first 450 or so defects, r²SCAN's hole added 0.4 to 1.0 eV at a hydroxyl, and took 0.3 to 1.0 eV from a metal with trapped electrons, 0.2 ± 0.1 from a hydride's metal and 0.1 ± 0.2 from an O beside a vacancy. Beside a charged defect that was alone, with no free carriers, the shifts would be roughly 0.2 eV higher for each positive charge and lower for each negative one, which can be 100% of them, and that isn't added. The few drawn atoms leave the zero of the shifts with a hole unsure by about 0.04 eV, or 8% of a shift of 0.5 eV. In five defects' cells, a cutoff of 600 eV or four k-points moved r²SCAN's shifts by at most 0.01 eV, or 2% of their mean size. Between gases, such shifts were within about 5% of those of PySCF with all electrons, though each metal had only two or three gases. No larger cell was tried, and no second code has repeated a film.", "lab_check": "Against hydroxyls' measured O 1s shifts in eight crystalline hydroxides and oxyhydroxides, r²SCAN's were 14% (0.16 eV) off on average, mostly too small, which passes our bar of 25%. LAK's and HSE06's were 12% off. In amorphous InGaZnO₄, ZnGa₂O₄ and ZnAl₂O₄, seven separations of O 1s from a metal's line, less the same in that metal's own oxide, were 92% (0.23 eV) off in r²SCAN, which misses that bar, though the sources themselves scatter by 0.1 to 0.3 eV. The shifts of metal–metal bonds in GaSe and InSe had the right sign and were 33% too small, but are too few for a test. No shift at a vacancy or a hydride was checked.", "series": "XPS shifts: single H atoms in oxygen vacancies in amorphous In–Ga–Zn oxide (In:Ga:Zn = 1:1:2)", "cell": {"name": "cell 6, site 116", "atoms_with_no_defect": "In18 Ga18 Zn36 O90", "side_Å": 12.8, "film's_density_g/cm³": 5.67}, "charge": "+1", "hydrogen_is": "H on metal", "metals_about_the_vacant_site_in_the_perfect_film": "InZn3", "atoms_within_4_Å_of_the_defect_or_described_below,_by_their_numbers_in_this_cell,_xyz_in_Å": "the vacant site: -0.03 0.36 0.03; H 161: 0.00 0.00 0.00; Zn 38: 1.02 -0.69 1.10; In 6: -1.53 -0.96 -0.58; Zn 65: 0.75 2.11 -1.19; Zn 62: -1.11 1.64 1.87; O 82: -0.24 2.80 0.49; O 118: -2.23 0.85 -1.41; O 86: 0.05 0.40 2.74; O 153: -0.34 -1.88 -2.04; O 115: 2.48 0.52 1.40; O 127: 0.59 1.01 -2.91; O 154: 1.18 -2.47 1.46; O 142: -3.00 -1.01 0.93; Zn 47: 0.88 -0.84 -3.25; Zn 67: -3.12 2.16 -0.19; Ga 24: 1.84 1.10 3.01; O 135: 2.68 2.47 -1.19; O 91: -2.98 1.86 1.70; In 15: -1.42 1.56 -3.25; O 133: -0.47 3.38 -2.24; Zn 55: 3.66 1.32 0.18", "atoms": [{"line": "O 1s of atom 82", "is": "the most changed O within 4 Å", "neighbours_(and_how_many_O_each_metal_has)": "Zn at 1.92 Å (4 O), Zn at 2.01 Å (3 O), Zn at 2.07 Å (4 O), Zn at 2.14 Å (4 O)", "from_the_defect_Å": 2.5, "in_the_perfect_film": "Zn at 1.86 Å (4 O), Zn at 1.99 Å (4 O), Zn at 2.01 Å (4 O), Zn at 2.18 Å (5 O)", "moved_from_there_Å": 0.22, "initial-state_shift_in_r²SCAN_eV": 0.71, "of_which_the_change_from_the_perfect_film_eV": 0.71, "shift_with_the_hole_eV": {"r²SCAN": 0.53, "LAK": 0.56, "HSE06": 0.54}}, {"line": "Zn 2p of atom 38", "is": "the nearest metal to an H on metal", "neighbours": "O at 1.83, 1.91 and 2.20 Å; H at 1.65 Å; nearest metal Ga at 2.74 Å", "from_the_defect_Å": 1.65, "in_the_perfect_film": "O at 1.83, 1.92, 1.93 and 2.30 Å; nearest metal Ga at 2.73 Å", "moved_from_there_Å": 0.14, "initial-state_shift_in_r²SCAN_eV": 0.74, "of_which_the_change_from_the_perfect_film_eV": 0.97, "shift_with_the_hole_eV": {"r²SCAN": 0.36, "LAK": 0.32, "HSE06": 0.37}}], "other_atoms_within_4_Å": {"columns": "the atom (and its neighbours), its distance from the defect in Å, its initial-state shift in r²SCAN, and the change in that from the perfect film, in eV", "rows": ["In 6 (4 O and 1 H, was 5 O) 1.90 0.61 0.61", "Zn 65 (4 O, was 5 O) 2.27 0.77 0.69", "Zn 62 (3 O, was 4 O) 2.50 1.04 0.94", "O 118 (In2Zn2) 2.68 0.03 0.21", "O 86 (InGaZn2) 2.72 0.65 0.52", "O 153 (In2Zn2) 2.80 0.16 0.32", "O 115 (GaZn2) 2.86 -0.08 0.27", "O 127 (InZn3) 3.07 0.37 0.31", "O 154 (InZn2) 3.11 -0.55 0.10", "O 142 (In2Ga) 3.30 0.02 0.10", "Zn 47 (4 O) 3.47 -0.09 0.10", "Zn 67 (4 O) 3.59 0.28 0.04", "Ga 24 (4 O) 3.60 0.02 0.23", "O 135 (In2Zn2) 3.64 0.64 0.14", "O 91 (InZn3) 3.71 0.28 0.25", "In 15 (6 O) 3.76 0.21 0.18", "O 133 (InGaZn2) 3.81 0.41 0.23", "Zn 55 (4 O) 3.82 0.06 0.12"]}, "initial-state_shifts_in_r²SCAN_of_the_cell's_89_O": {"mean_change_from_the_perfect_film_of_the_11_within_4_Å_eV": 0.29, "greatest_eV": {"here": 1.4, "at_the_same_sites_in_the_perfect_film": 1.36}, "number_over_+0.8_eV": {"here": 3, "at_the_same_sites_in_the_perfect_film": 3}}, "rough_addition_to_the_shifts_beside_the_defect_if_it_were_alone,_with_no_background_or_free_carriers,_as_a_point_charge_in_the_film's_calculated_static_permittivity_eV": 0.23, "mean_seconds_for_one_hole_on_16_vCPUs,_with_the_last_two_starting_from_r²SCAN's_orbitals": {"the start in PBEsol": 236, "r²SCAN": 396, "LAK": 396, "HSE06": 2344}, "run_times": ["r²SCAN ground state, with core levels and field gradients, in VASP, 2 runs (162 atoms): 575 to 577 s each on 16 vCPUs (AMD EPYC, Intel Xeon).", "single points with a core hole in r²SCAN, then LAK, then HSE06, in VASP, 2 runs (162 atoms): 2,966 to 3,778 s each on 16 vCPUs (AMD EPYC, Intel Xeon).", "LAK ground state, with core levels and field gradients, in VASP (162 atoms): 756 s on 16 vCPUs (Intel Xeon).", "HSE06 ground state, with core levels and field gradients, in VASP (162 atoms): 2,825 s on 16 vCPUs (Intel Xeon)."]}